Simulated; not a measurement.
{"formula": "Sr3Fe2WO9", "space_group": "C2/m", "property": "electric field gradients and quadrupole couplings", "method": {"name": "r²SCAN+U (U = 2.5 eV on Fe and 3 eV on W)", "program": "dft", "known_error": "In our tests on 74 crystals, none a known magnet or with a U, 83 quadrupole couplings lay typically 10% from the measured ones, but small ones can be far off, and in four salts with nearly degenerate d orbitals Fe's Mössbauer splittings were mostly 1.6 to 3 times too large."}, "notes": ["The gradients are for atoms at rest. Vzz is the tensor's principal value of largest size. A coupling is the size of eQVzz/h, for the isotope's tabulated quadrupole moment Q (Stone, IAEA, INDC(NDS)-0833, 2021). A site's number counts its element's sites in the structure's order.", "Spin–orbit coupling is left out, which can move the gradients at and beside W. In our tests it moved some heavy elements' by next to nothing, and Bi's in Bi₂Se₃ by over half.", "We haven't compared a gradient at W with measurement, so the known error doesn't cover it.", "The gradients are those of the magnetic state, whose order, uneven filling of the orbitals or slight distortion can give a site a gradient or an asymmetry that the structure's symmetry forbids. Where it makes a site's atoms differ, the largest is given. An NQR line leaves out the hyperfine field of that order, which would split it.", "The remaining notes are on the crystal's structure and ground state.", "In our tests on oxides, the gap in r²SCAN with a U missed measured ones by 0.5 eV on average, and was about as often too wide as too narrow.", "r²SCAN+U can choose the wrong magnetic order, or give one to a crystal that really has none."], "caution": "Some of these results are doubtful; see the notes after them.", "values": {"sites": {"Sr1": {"Vzz_1e21_V_per_m2": 3.23, "asymmetry": 0.32, "isotope": "87Sr", "quadrupole_coupling_size_MHz": 23.8, "highest_NQR_line_MHz": 3.94}, "Sr2": {"Vzz_1e21_V_per_m2": -3.22, "asymmetry": 0.59, "isotope": "87Sr", "quadrupole_coupling_size_MHz": 23.8, "highest_NQR_line_MHz": 3.85}, "Fe1": {"Vzz_1e21_V_per_m2": -1.51, "asymmetry": 0.22}, "Fe2": {"Vzz_1e21_V_per_m2": -9.94, "asymmetry": 0.06}, "Fe3": {"Vzz_1e21_V_per_m2": 4.98, "asymmetry": 0.25}, "W": {"Vzz_1e21_V_per_m2": -3.58, "asymmetry": 0.93}, "O1": {"Vzz_1e21_V_per_m2": 4.81, "asymmetry": 0.06, "Vzz_axis": "along b (towards a neighbouring Fe)", "isotope": "17O", "quadrupole_coupling_size_MHz": 2.98, "highest_NQR_line_MHz": 0.893}, "O2": {"Vzz_1e21_V_per_m2": 5.25, "asymmetry": 0.24, "Vzz_axis": "towards a neighbouring Fe", "isotope": "17O", "quadrupole_coupling_size_MHz": 3.25, "highest_NQR_line_MHz": 0.964}, "O3": {"Vzz_1e21_V_per_m2": 5.24, "asymmetry": 0.12, "Vzz_axis": "towards a neighbouring Fe", "isotope": "17O", "quadrupole_coupling_size_MHz": 3.24, "highest_NQR_line_MHz": 0.97}, "O4": {"Vzz_1e21_V_per_m2": 2.76, "asymmetry": 0.12, "Vzz_axis": "towards a neighbouring Fe", "isotope": "17O", "quadrupole_coupling_size_MHz": 1.71, "highest_NQR_line_MHz": 0.511}, "O5": {"Vzz_1e21_V_per_m2": 2.8, "asymmetry": 0.13, "Vzz_axis": "towards a neighbouring Fe", "isotope": "17O", "quadrupole_coupling_size_MHz": 1.73, "highest_NQR_line_MHz": 0.518}, "O6": {"Vzz_1e21_V_per_m2": 3.22, "asymmetry": 0.23, "Vzz_axis": "along its bonds to Fe and W", "isotope": "17O", "quadrupole_coupling_size_MHz": 1.99, "highest_NQR_line_MHz": 0.592}, "O7": {"Vzz_1e21_V_per_m2": 2.86, "asymmetry": 0.29, "Vzz_axis": "towards a neighbouring Fe", "isotope": "17O", "quadrupole_coupling_size_MHz": 1.77, "highest_NQR_line_MHz": 0.523}, "O8": {"Vzz_1e21_V_per_m2": 3.06, "asymmetry": 0.04, "Vzz_axis": "along b (along its bonds to Fe and W)", "isotope": "17O", "quadrupole_coupling_size_MHz": 1.89, "highest_NQR_line_MHz": 0.567}}}, "structure": {"cell": {"a": 17.591, "b": 7.945, "c": 5.555, "beta": 108.25}, "sites": [["Sr", "4g", 0, 0.233, 0], ["Sr", "8j", 0.159, 0.2408, 0.657], ["Fe", "2c", 0, 0, 0.5], ["Fe", "2d", 0, 0.5, 0.5], ["Fe", "4i", 0.1641, 0, 0.164], ["W", "4i", 0.3326, 0, 0.8348], ["O", "4h", 0, 0.2555, 0.5], ["O", "4i", 0.0778, 0, 0.3056], ["O", "4i", 0.0936, 0, 0.8237], ["O", "4i", 0.2419, 0, 0.5362], ["O", "4i", 0.2661, 0, 0.0486], ["O", "4i", 0.4014, 0, 0.6253], ["O", "4i", 0.4257, 0, 0.1282], ["O", "8j", 0.1694, 0.2585, 0.169]], "relaxed_in": "r²SCAN+U (U = 2.5 eV on Fe and 3 eV on W)", "starting_structure": "a guess, made by putting other elements into another crystal's structure, and relaxing or resizing it with learned potentials"}, "ground_state": {"method": "r²SCAN+U", "program": "dft", "energy_above_hull_meV_per_atom": 0, "magnetic_order": "antiferromagnetic"}, "notes_on_the_results": {"notes": ["By Löwdin's projections, O1's p orbital along the axis of Vzz holds 1.65 electrons, and the two across it 1.73 each on average; O2's p orbital along the axis of Vzz holds 1.64 electrons, and the two across it 1.73 each on average; O3's p orbital along the axis of Vzz holds 1.64 electrons, and the two across it 1.73 each on average. These counts move charge from anions to cations, so they compare only between sites with like neighbours, and to about 0.03 electron. In our tests an imbalance of under 0.2 electron followed the gradient poorly.", "Where the asymmetry is near 1, Vzz's sign and axis say little."]}, "run_times": {"this_property": ["r²SCAN+U single point with electric field gradients (60 atoms, 60 k-points, spin-polarised): 2.3 min on 16 vCPUs (AMD EPYC).", "r²SCAN+U single point (60 atoms, 60 k-points, spin-polarised): 4.2 min on 16 vCPUs (AMD EPYC).", "Together these used 1.7 vCPU-hours."]}}